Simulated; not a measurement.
{"formula": "Na4TiO4", "space_group": "P-1", "property": "Seebeck coefficient against doping and temperature", "of": {"carriers": "electrons"}, "method": {"name": "Boltzmann equation at a constant relaxation time, on r²SCAN's bands with spin–orbit coupling", "program": "The DFT code and BoltzTraP2 26.3.1", "known_error": "In our only tests with gaps over 1 eV in r²SCAN, on three oxides and TiCoSb, whose gaps reach 2.2 eV, it fell short of all 14 measured coefficients, typically by a third. Our checks add no k-points between the lines that a note describes, so a value can occasionally be off by several times what they show, above all where many bands cross near an edge, as in a supercell."}, "notes": ["Each mass is that of one parabolic band with as many electrons and the same conductivity or Seebeck coefficient.", "The values without an axis are for grains of all orientations side by side. In so low a symmetry the axes are the conductivity's principal ones, which are found anew at each doping and temperature.", "While one sign of carrier conducts, the coefficient depends on how the relaxation time changes with energy, and not on its length. The second set of values has scattering in proportion to the density of states, which in doped crystals missed measurements by more, nearly always falling short, and sometimes had the wrong sign.", "The highest power factor is sought among the dopings of 10¹⁷ to 10²¹ per cm³ that give the coefficient the carriers' own sign, and leave the Fermi level within 0.5 eV of the gap.", "Doping only moves the Fermi level in the static crystal's bands, which is crude at 10²¹ per cm³. Phonon drag and polarons are left out, and whether the crystal can be so doped or so heated isn't calculated.", "The remaining notes are on the crystal's structure and ground state.", "In a wide-gap oxide of Ti, V, Nb, Ta, Mo or W, the gap in r²SCAN is typically 0 to 15% below the measured edge of absorption, by our tests."], "caution": "Some of these results are doubtful; see the notes after them.", "structure": {"cell": {"a": 5.728, "b": 5.74, "c": 8.65, "alpha": 81.75, "beta": 71.49, "gamma": 68.33}, "sites": [["Na", "2i", 0.0207, 0.266, 0.4351], ["Na", "2i", 0.1098, 0.7266, 0.1845], ["Na", "2i", 0.2583, 0.2424, 0.0114], ["Na", "2i", 0.4444, 0.2428, 0.6013], ["Ti", "2i", 0.342, 0.72, 0.7579], ["O", "2i", 0.1358, 0.5259, 0.8046], ["O", "2i", 0.2055, 0.9759, 0.6232], ["O", "2i", 0.3336, 0.4719, 0.3643], ["O", "2i", 0.3501, 0.842, 0.9374]], "relaxed_in": "r²SCAN", "starting_structure": "a calculated one from the Materials Project"}, "values": {"net_doping_per_cm3": [1e+18, 1e+19, 1e+20, 1e+21], "seebeck_coefficient_microvolt_per_K": {"300 K": [-433, -240, -84, null], "600 K": [-523, -327, -146, null], "900 K": [-576, -379, -191, null]}, "seebeck_coefficient_with_scattering_by_density_of_states_microvolt_per_K": {"300 K": [-388, -198, -57, null], "600 K": [-476, -281, -108, null], "900 K": [-528, -331, -147, null]}, "seebeck_coefficient_by_axis_microvolt_per_K": {"best conducting": {"300 K": [-433, -240, -84, null], "600 K": [-524, -327, -147, null], "900 K": [-577, -380, -192, null]}, "second": {"300 K": [-433, -240, -84, null], "600 K": [-523, -327, -146, null], "900 K": [-577, -379, -191, null]}, "third": {"300 K": [-432, -239, -83, null], "600 K": [-522, -326, -145, null], "900 K": [-574, -376, -188, null]}}, "conductivity_over_relaxation_time_1e18_per_ohm_m_s": {"300 K": [0.045, 0.45, 4.4, null], "600 K": [0.044, 0.44, 4.3, null], "900 K": [0.043, 0.43, 4.2, null]}, "conductivity_over_relaxation_time_by_axis_1e18_per_ohm_m_s": {"best conducting": {"300 K": [0.049, 0.49, 4.8, null], "600 K": [0.049, 0.48, 4.8, null], "900 K": [0.048, 0.47, 4.7, null]}, "second": {"300 K": [0.049, 0.49, 4.8, null], "600 K": [0.048, 0.48, 4.7, null], "900 K": [0.047, 0.47, 4.6, null]}, "third": {"300 K": [0.036, 0.36, 3.5, null], "600 K": [0.035, 0.35, 3.5, null], "900 K": [0.034, 0.34, 3.4, null]}}, "fermi_level_above_the_conduction_band_bottom_eV": {"300 K": [-0.06, 0.0, 0.12, null], "600 K": [-0.19, -0.06, 0.1, null], "900 K": [-0.33, -0.14, 0.07, null]}, "conductivity_mass_in_electron_masses": {"300 K": [0.63, 0.63, 0.64, null], "600 K": [0.64, 0.64, 0.66, null], "900 K": [0.66, 0.66, 0.67, null]}, "seebeck_mass_in_electron_masses": {"300 K": [0.62, 0.62, 0.63, null], "600 K": [0.63, 0.63, 0.63, null], "900 K": [0.63, 0.63, 0.64, null]}, "highest_power_factor_over_relaxation_time_1e10_W_per_m_K2_s": {"300 K": 3.3, "600 K": 9.2, "900 K": 16}, "doping_at_that_power_factor_per_cm3": {"300 K": 4e+19, "600 K": 1e+20, "900 K": 2e+20}, "seebeck_coefficient_at_that_power_factor_microvolt_per_K": {"300 K": -132, "600 K": -133, "900 K": -136}, "gap_of_these_bands_eV": 3.98}, "ground_state": {"method": "r²SCAN", "program": "dft", "energy_above_hull_meV_per_atom": 0, "magnetic_order": "none"}, "notes_on_the_results": {"notes": ["The bands have a gap of 3.98 eV, against a gap of 3.98 eV without spin–orbit coupling.", "Within 0.3 eV of their bottom, the conduction bands have minima at Γ (one valley).", "The sums count the calculated bands' states within 1.2 eV of the band edges, with BoltzTraP2's limit on the Fermi function's argument (fd._FD_XMAX) set to 60. For the second set, our script finds the mean squared velocity at each energy in bins of 0.005 meV, on up to eight randomly shifted k-meshes.", "BoltzTraP2 interpolated the bands from 626 k-points that symmetry leaves distinct, and misses further points near the edges by about 2 meV. The crystal's lattice planes lie up to 8.2 Å apart, so each k-point near a band edge was put on a line of 16 across the zone, at right angles to those planes. As a check, the sums were repeated with lines of half as many, and with a Fourier series that is smoother from one line to the next, each time with other random shifts. That changes the given tables of Seebeck coefficients and conductivities by 2% or less, with a coefficient's size taken as at least 86 μV/K and at most 500.", "A null Seebeck coefficient at one doping is where the Fermi level would lie over 0.5 eV beyond the gap, which wasn't calculated.", "The remaining notes are on the crystal's structure and ground state.", "Learned potentials relaxed some other structures of this formula and put them higher, and DFT didn't calculate them, so one may still be lower."]}, "run_times": {"this_property": ["r²SCAN+SOC single point with band energies, 3 runs (18 atoms, 40 k-points): from 15 s (bands at 20 k-points) to 34 s (bands at 85 k-points) on 16 vCPUs, summing to 82 s.", "r²SCAN+SOC single point with band energies, 2 runs (18 atoms, 40 k-points): 38 s (bands at 220 k-points) and 83 s (bands at 221 k-points) on 16 vCPUs (Intel Xeon).", "BoltzTraP2, band interpolation and Boltzmann transport, 3 runs (18 atoms, 14 bands): from 27 s (626 irreducible k-points) to 30 s (342 irreducible k-points) on 4 vCPUs (AMD EPYC), summing to 84 s.", "BoltzTraP2, band interpolation and search for valleys (18 atoms, 14 bands, 191 irreducible k-points): 4 s on 4 vCPUs (Intel Xeon).", "Together these used 60 vCPU-minutes."]}}